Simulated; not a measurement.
{"formula": "FeCl3", "space_group": "R-3", "property": "electric field gradients and quadrupole couplings", "method": {"name": "r²SCAN+U+rVV10 (U = 2.5 eV on Fe)", "program": "dft", "known_error": "In our tests on 74 crystals, none a known magnet or with a U, 83 quadrupole couplings lay typically 10% from the measured ones, but small ones can be far off, and in four salts with nearly degenerate d orbitals Fe's Mössbauer splittings were mostly 1.6 to 3 times too large."}, "notes": ["The gradients are for atoms at rest. Vzz is the tensor's principal value of largest size. A coupling is the size of eQVzz/h, for the isotope's tabulated quadrupole moment Q (Stone, IAEA, INDC(NDS)-0833, 2021).", "The gradients are those of the magnetic state, whose order, uneven filling of the orbitals or slight distortion can give a site a gradient or an asymmetry that the structure's symmetry forbids. Where it makes a site's atoms differ, the largest is given. An NQR line leaves out the hyperfine field of that order, which would split it.", "The remaining notes are on the crystal's structure and ground state.", "In our tests on five chlorides and bromides, the gap in r²SCAN with a U was up to 1.5 eV too narrow.", "r²SCAN+U+rVV10 can choose the wrong magnetic order, or give one to a crystal that really has none."], "structure": {"cell": {"a": 6.071, "c": 17.353}, "sites": [["Fe", "6c", 0, 0, 0.1665], ["Cl", "18f", 0.0006, 0.3556, 0.4212]], "relaxed_in": "r²SCAN+U+rVV10 (U = 2.5 eV on Fe)", "starting_structure": "a measured one from the Crystallography Open Database"}, "values": {"sites": {"Fe": {"Vzz_1e21_V_per_m2": 0.055, "asymmetry": 0.0}, "Cl": {"Vzz_1e21_V_per_m2": -10.7, "asymmetry": 0.34, "Vzz_axis": "at 90° to its shortest bond (to Fe)", "isotope": "35Cl", "quadrupole_coupling_size_MHz": 21.1, "highest_NQR_line_MHz": 10.8}}}, "ground_state": {"method": "r²SCAN+U+rVV10", "program": "dft", "energy_above_hull_meV_per_atom": 0, "magnetic_order": "antiferromagnetic"}, "notes_on_the_results": {"notes": ["By Löwdin's projections, Cl's p orbital along the axis of Vzz holds 1.93 electrons, and the two across it 1.78 each on average. These counts move charge from anions to cations, so they compare only between sites with like neighbours, and to about 0.03 electron. In our tests an imbalance of under 0.2 electron followed the gradient poorly."]}, "run_times": {"this_property": ["r²SCAN+U+rVV10 single point with electric field gradients (16 atoms, 108 k-points, spin-polarised): 17 s on 16 vCPUs (AMD EPYC).", "r²SCAN+U+rVV10 single point (16 atoms, 108 k-points, spin-polarised): 20 s on 16 vCPUs (AMD EPYC).", "Together these used 9.9 vCPU-minutes."]}}